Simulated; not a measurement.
{"formula": "ScNb2Al4", "space_group": "I4/mmm", "property": "surface energy and work function", "of": {"face": "(1 0 0)", "termination": "2 Al, with ScNb2 at 1.33 Å beneath it as cut"}, "method": {"name": "r²SCAN on a slab", "program": "dft", "known_error": "In our r²SCAN tests, work functions were 0.2 eV too low on average and up to 0.7 (37 faces of 16 crystals), and five elements' mean surface energies within 21% of measurement; compounds' are untested."}, "notes": ["The surface stress is rough: in our test on one face of a metal, it went from 0.8 to 1.9 N/m with the mesh and the thickness.", "The cut breaks 21.7 Nb–Al (2.80 Å), 10.9 Al–Al (2.91 Å) and 10.9 Sc–Al (2.90 Å) bonds per nm², for the two new faces together.", "The slab is bare and stoichiometric. A learned potential (PET-OMat) chose its cut and starting positions, from which r²SCAN relaxed it. A reconstruction may have been missed, and no other thickness was tried."], "structure": {"cell": {"a": 6.766, "c": 5.448}, "sites": [["Sc", "2a", 0, 0, 0], ["Nb", "4d", 0, 0.5, 0.25], ["Al", "8h", 0.3031, 0.3031, 0]], "relaxed_in": "r²SCAN", "starting_structure": "a calculated one, made by putting other elements into a structure from the Materials Project or the Crystallography Open Database and relaxing it with the learned potential PET-OMat", "slab": {"atoms": 28, "thickness_A": 13.5, "surface_cell": {"a": 5.45, "b": 6.77, "gamma": 90.0}}}, "values": {"surface_energy_J_per_m2": 2.01, "work_function_eV": 4.42, "tensile_surface_stress_averaged_over_directions_N_per_m": 3.0, "outer_atoms_move_out_from_slab_middle_A": {"Al": -0.03}}, "ground_state": {"method": "r²SCAN", "program": "dft", "energy_above_hull_meV_per_atom": 17, "magnetic_order": "none"}, "run_times": {"this_property": ["The learned potential PET-OMat, first guess at the structure, which DFT may not use (7 atoms): 7 s on 4 vCPUs (AMD EPYC).", "The learned potential PET-OMat, screening and relaxations of candidate slabs, 3 runs (at most 112 atoms): from 39 s (1 face) to 2.9 min (12 faces) on 16 vCPUs, summing to 4.6 min.", "r²SCAN relaxation in a fixed cell (21 atoms, 49 k-points, cell with vacuum, 4 steps): 45 s on 4 vCPUs (Intel Xeon Platinum 8488C).", "r²SCAN relaxation in a fixed cell, 3 runs (cell with vacuum): from 22 s (28 atoms, 42 k-points, 4 steps) to 54 s (56 atoms, 28 k-points, 6 steps) on 16 vCPUs, summing to 2.0 min.", "r²SCAN single point, 5 runs: from 21 s (7 atoms, 1,600 k-points) to 76 s (14 atoms, 800 k-points) on 4 vCPUs, summing to 3.5 min.", "r²SCAN single point, 3 runs (cell with vacuum): from 23 s (28 atoms, 80 k-points) to 2.6 min (56 atoms, 50 k-points) on 16 vCPUs (Intel Xeon), summing to 3.5 min.", "Together these used 3.0 vCPU-hours.", "These runs were for 4 cuts of its faces together."]}}